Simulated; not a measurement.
{"formula": "Cs4ZnP2", "space_group": "R-3m", "property": "Bader charges", "method": {"name": "r²SCAN+rVV10, with Bader's analysis of the density", "program": "our DFT code", "known_error": "In our tests on over 100 crystals, our DFT code's and VASP's mean charges of an element differed by 0.01 e in the median, and by about 0.3 e at most, in perchlorates, where our DFT code's match a calculation with all the electrons."}, "notes": ["A Bader charge is not an oxidation state: in a salt it's usually smaller, and in an alloy it also counts how the atoms share the space.", "Our own script averages the atoms' charges, and gives any maximum of the density on a bond between two like atoms of a non-metal or metalloid to those atoms.", "The remaining notes are on the crystal's structure and ground state.", "The gap in r²SCAN+rVV10 is typically 20 to 30% too narrow, by our tests."], "values": {"mean_charges_e": {"Cs": 0.7, "Zn": 0.12, "P": -1.47}, "mean_basin_volumes_Å3": {"Cs": 41.7, "Zn": 23.3, "P": 45.4}}, "structure": {"cell": {"a": 6.1, "c": 27.211}, "sites": [["Cs", "6c", 0, 0, 0.209], ["Cs", "6c", 0, 0, 0.375], ["Zn", "3a", 0, 0, 0], ["P", "6c", 0, 0, 0.0805]], "relaxed_in": "r²SCAN+rVV10", "starting_structure": "a calculated one, made by putting other elements into a structure from the Materials Project or the Crystallography Open Database and relaxing it with the learned potential PET-OMat"}, "ground_state": {"method": "r²SCAN+rVV10", "program": "our DFT code", "energy_above_hull_meV_per_atom": 0, "magnetic_order": "none"}, "notes_on_the_results": {"notes": ["The basins leave out 4% of the cell, where the density is under 0.001 electrons per bohr³."]}, "run_times": {"this_property": ["Our DFT code, r²SCAN+rVV10 single point with Bader charges (7 atoms, 196 k-points): 21 s on 4 vCPUs (Intel Xeon)."]}}